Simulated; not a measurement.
{"formula": "Na4Sr2SiP4", "space_group": "Cc", "property": "spin–orbit splittings at the band edges", "method": {"name": "r²SCAN with spin–orbit coupling", "program": "dft", "known_error": "In our tests on 11 semiconductors with no atom heavier than tellurium, r²SCAN's split-off energies were typically 5% under the measured ones (in Carrier and Wei, arXiv:cond-mat/0403409), while its gaps are usually too narrow, and its spin splittings have had only one test against measurement (Sakano et al., arXiv:1205.3005)."}, "notes": ["The bands, and so the gap, were made self-consistent with spin–orbit coupling, with no atom moved.", "Coordinates of k are in the reciprocal axes of the conventional cell.", "The remaining notes are on the crystal's structure and ground state.", "The gap in r²SCAN is typically 20 to 30% too narrow, by our tests."], "structure": {"cell": {"a": 9.253, "b": 16.032, "c": 7.284, "beta": 90.68}, "sites": [["Na", "4a", 0, 0.0712, 0], ["Na", "4a", 0.0854, 0.4231, 0.5352], ["Na", "4a", 0.0846, 0.2359, 0.699], ["Na", "4a", 0.301, 0.3542, 0.0236], ["Sr", "4a", 0.0038, 0.2608, 0.1962], ["Sr", "4a", 0.2892, 0.0264, 0.6943], ["Si", "4a", 0.2989, 0.1673, 0.3104], ["P", "4a", 0.0884, 0.0985, 0.4012], ["P", "4a", 0.2912, 0.3018, 0.4074], ["P", "4a", 0.2936, 0.1629, 0.9937], ["P", "4a", 0.5001, 0.0969, 0.4147]], "relaxed_in": "r²SCAN", "starting_structure": "a calculated one from the Materials Project"}, "values": {"r²SCAN_gap_without_the_coupling_eV": 1.28, "r²SCAN_gap_with_the_coupling_eV": 1.27, "valence_top_at": "near k = (0.04, 0.04, 0.4)", "conduction_bottom_at": "Γ", "valence_spin_splitting_meV": 14, "conduction_spin_splitting_meV": 0, "conduction_spin_splitting_coefficient_α_eV_Å": "under 0.05"}, "ground_state": {"method": "r²SCAN", "program": "dft", "energy_above_hull_meV_per_atom": 0, "magnetic_order": "none"}, "notes_on_the_results": {"notes": ["Without the coupling, neither edge is a threefold level that lies clear of the other bands, so no split-off energy is given.", "Spins at the valence edge: the band's two branches lie 14 meV apart. The edge lies 0.095 Å⁻¹ from the zone-boundary point k = (0, 0, 0.5), where time reversal makes them meet, and 12 meV higher than the band there. The mean of the two branches is higher at the edge too, and without the coupling the edge already lies 0.08 Å⁻¹ from that point. So it has been moved by something besides the splitting, and no linear coefficient describes it. Close to that point the band's branches part by 2αk, with α of 0.29 eV Å roughly along [1 0 3] and next to nothing across it, which doesn't count as the edge's.", "Spins at the conduction edge: the band's two branches lie within 1 meV of each other. Near Γ they have no splitting that is linear in k, or one with a coefficient under 0.05 eV Å. The fit gives about 0.009, which is too small to be resolved here."]}, "run_times": {"this_property": ["r²SCAN+SOC single point with band energies (22 atoms, 24 k-points, with a search for the band edges over many further k-points): 4.6 min on 16 vCPUs (Intel Xeon)."]}}